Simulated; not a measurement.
{"formula": "CaSc2O4", "space_group": "Pnma", "property": "surface energy and band edges", "of": {"face": "(1 0 1)", "terminations": ["O, with Sc at 1.42 Å beneath it as cut", "O, with ScO at 0.34 Å, O at 0.65 Å and CaO at 1.02 Å beneath it as cut"]}, "method": {"name": "r²SCAN on a slab", "program": "dft"}, "notes": ["Those differ slightly, which adds to the error of any difference between the runs, and can by itself fail a check.", "The cut isn't flat, but goes round some atoms.", "The cut breaks 17.5 Ca–O (2.41 to 2.64 Å) and 8.8 Sc–O (2.09 to 2.13 Å) bonds per nm², for the two new faces together.", "The slab's two sides differ, so its energy and stress are their means, and any pair of numbers is in the order of the terminations.", "The slab is bare and stoichiometric. A learned potential (PET-OMat) chose its cut.", "The remaining notes are on the crystal's structure and ground state.", "The gap in r²SCAN is typically 20 to 30% too narrow, by our tests."], "caution": "Some of these results are doubtful; see the notes after them.", "values": {"mean_surface_energy_J_per_m2": null, "ionisation_energy_eV": null, "electron_affinity_eV": null}, "structure": {"cell": {"a": 9.44, "b": 3.138, "c": 11.095}, "sites": [["Ca", "4c", 0.2443, 0.25, 0.1527], ["Sc", "4c", 0.0701, 0.25, 0.3876], ["Sc", "4c", 0.0802, 0.25, 0.893], ["O", "4c", 0.08, 0.25, 0.5756], ["O", "4c", 0.2923, 0.25, 0.8281], ["O", "4c", 0.3765, 0.25, 0.524], ["O", "4c", 0.4781, 0.25, 0.284]], "relaxed_in": "r²SCAN", "starting_structure": "a measured one from the Crystallography Open Database", "slab": {"atoms": 84, "thickness_A": 21.6, "surface_cell": {"a": 3.14, "b": 14.57, "gamma": 90.0}}}, "ground_state": {"method": "r²SCAN", "program": "dft", "energy_above_hull_meV_per_atom": 0, "magnetic_order": "none"}, "notes_on_the_results": {"notes": ["As cut, the slab has an electric field inside, from a polar cut or from charge that passes between its sides, and it wasn't relaxed. Another termination of this face needn't have one. Such a field tilts a slab's levels, and makes its energy depend on its thickness. So its figures are unreliable, and none is given as a value."], "on_the_method": {"known_error": "None applies, since it gives no value."}}, "run_times": {"this_property": ["The learned potential PET-OMat, first guess at the structure, which DFT may not use (28 atoms): 9 s on 4 vCPUs (AMD EPYC).", "The learned potential PET-OMat, screening and relaxations of candidate slabs, 4 runs: from 79 s (at most 128 atoms, 1 face) to 11 min (at most 128 atoms, 13 faces) on 16 vCPUs, summing to 19 min.", "r²SCAN relaxation in a fixed cell, 5 runs (12 k-points, cell with vacuum): from 28 s (28 atoms, 6 steps) to 82 s (84 atoms, 6 steps) on 16 vCPUs, summing to 4.0 min.", "r²SCAN single point, 6 runs: from 19 s (28 atoms, 8 k-points, cell with vacuum) to 58 s (56 atoms, 8 k-points, cell with vacuum) on 4 vCPUs, summing to 3.5 min.", "r²SCAN single point, 5 runs (cell with vacuum): from 19 s (56 atoms, 14 k-points) to 1.8 min (84 atoms, 14 k-points) on 16 vCPUs (AMD EPYC), summing to 4.3 min.", "r²SCAN single point with band energies, 2 runs (bands at 23 k-points, cell with vacuum): 60 s (56 atoms, 21 k-points) and 2.0 min (84 atoms, 14 k-points) on 16 vCPUs (AMD EPYC).", "r²SCAN single point with band energies (28 atoms, 24 k-points, bands at 1 k-point): 13 s on 4 vCPUs (AMD EPYC).", "HSE06 single point (28 atoms, 24 k-points): 17 s on 16 vCPUs (AMD EPYC).", "HSE06 single point, 2 runs (8 k-points, cell with vacuum): 3.2 min (28 atoms) and 22 min (56 atoms) on 16 vCPUs (AMD EPYC).", "Together these used 15 vCPU-hours.", "These runs were for 4 cuts of its faces together."]}}